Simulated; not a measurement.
{"formula": "LaMgRuIn3", "space_group": "Pmma", "property": "relaxed structure and formation energy", "method": {"name": "r²SCAN", "program": "dft", "known_error": "On alloys and other crystals with few anions or none in our tests, it missed measured formation enthalpies by 0.05 eV per atom and volumes by 1.5% on average. Its competing phases and elements may have used any of our builds. Put on one zero, their energies agreed within 0.13 meV per atom in nine of ten, but about one magnetic run in fifty ended in another state."}, "notes": ["A learned potential took the relaxation's first steps, and DFT finished it. No distortion of lower symmetry was looked for, except any that an order of spins or orbitals brings, so the crystal may be unstable against one.", "The hull is built from a list of measured and predicted phases of these elements, in the same method. Most of those were relaxed by a learned potential and then loosely by DFT, which in a few left the potential's cell as it was.", "In our tests the cohesive energies of 22 transition metals missed by 0.4 eV per atom on average, and a compound carries its elements' errors in proportion.", "The states at the Fermi level are averaged over about 0.1 eV.", "A label such as In1 counts that element's sites, in the structure's order.", "Our list of phases has no other structure of this formula, so none was compared."], "structure": {"cell": {"a": 8.561, "b": 4.449, "c": 7.208}, "sites": [["La", "2e", 0.25, 0, 0.4138], ["Mg", "2a", 0, 0, 0], ["Ru", "2e", 0.25, 0, 0.775], ["In", "2f", 0.25, 0.5, 0.0474], ["In", "4j", 0.0516, 0.5, 0.7022]], "relaxed_in": "r²SCAN", "before_relaxation": {"source": "a guess, made by putting other elements into another crystal's structure, and relaxing or resizing it with learned potentials", "space_group": "Pmma", "cell": {"a": 8.578, "b": 4.438, "c": 7.251}, "sites": [["La", "2e", 0.25, 0, 0.4183], ["Mg", "2a", 0, 0, 0], ["Ru", "2e", 0.25, 0, 0.7801], ["In", "2f", 0.25, 0.5, 0.0468], ["In", "4j", 0.0526, 0.5, 0.7016]]}}, "values": {"formation_energy_eV_per_atom": -0.451, "energy_above_hull_meV_per_atom": 0, "cohesive_energy_eV_per_atom": 3.64, "band_gap_eV": 0.0, "states_at_fermi_level_per_eV_per_atom": 0.5, "unenhanced_sommerfeld_coefficient_mJ_per_K2_per_mol_of_atoms": 1.17, "density_g_per_cm3": 7.36, "volume_Å3_per_atom": 22.88, "magnetic_order": "none", "dimensions_of_bonding": 3, "is_polar": false, "nearest_neighbours_Å": {"La–Ru": 2.6, "Mg–Ru": 2.69, "Ru–In": 2.85}, "neighbours": {"La": "1 Ru at 2.60 Å and 10 In (2 at 3.45, 4 at 3.49 and 4 at 3.51 Å)", "Mg": "2 Ru at 2.69 Å (180° apart) and 8 In (4 at 3.11 and 4 at 3.12 Å)", "Ru": "1 La at 2.60 Å, 2 Mg at 2.69 Å and 6 In (4 at 2.85 and 2 at 2.97 Å)", "In1": "2 Ru at 2.97 Å, 4 In (2 at 3.01 and 2 at 3.15 Å), 4 Mg at 3.11 Å and 2 La at 3.45 Å [distorted cuboctahedron]", "In2": "2 Ru at 2.85 Å, 4 In at 3.01 to 3.40 Å, 2 Mg at 3.12 Å and 4 La (2 at 3.49 and 2 at 3.51 Å)"}, "shortest_distances_of_other_pairs_Å": {"La–Mg": 3.67}, "lowest_mixture_of_other_formulas": [{"formula": "La4RuIn12", "space_group": "Im-3m", "share_of_atoms": 0.708, "formation_energy_eV_per_atom": -0.57, "structure_is_by_analogy": true}, {"formula": "Mg3Ru2", "space_group": "P4_132", "share_of_atoms": 0.278, "formation_energy_eV_per_atom": -0.138, "structure_is_from": "the Materials Project"}, {"formula": "Ru", "share_of_atoms": 0.014}], "energy_above_that_mixture_meV_per_atom": -9}, "notes_on_the_results": {"notes": ["The formation energy is relative to double hcp La, hcp Mg, hcp Ru and tetragonal In.", "The relaxed crystal is itself among the listed phases, one built by analogy with a form of CeMgRhIn₃.", "No lower state came from starting with parallel or opposed spins."]}, "run_times": {"relaxation_and_ground_state": ["The learned potential PET-MAD, first guess at the structure, which DFT may not use (12 atoms): 17 s on 4 vCPUs (AMD EPYC).", "r²SCAN single point, 7 runs (12 atoms): from 11 s (32 k-points, spin-polarised) to 42 s (120 k-points, spin-polarised, light settings) on 4 vCPUs (AMD EPYC), summing to 2.7 min.", "r²SCAN single point, 5 runs: from 10 s (12 atoms, 320 k-points) to 19 s (24 atoms, 72 k-points, spin-polarised, light settings) on 16 vCPUs (AMD EPYC), summing to 73 s.", "r²SCAN relaxation, 2 runs (12 atoms): 11 s (144 k-points, 5 steps) and 26 s (320 k-points, 6 steps) on 16 vCPUs (AMD EPYC).", "r²SCAN single point with band energies (12 atoms, 168 k-points, bands at 170 k-points): 13 s on 16 vCPUs (AMD EPYC).", "Together these used 45 vCPU-minutes."]}}